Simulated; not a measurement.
{"formula": "ZrPdAuZn", "space_group": "F-43m", "property": "relaxed structure and formation energy", "method": {"name": "r²SCAN", "program": "our DFT code", "known_error": "On alloys and other crystals with few anions or none in our tests, it missed measured formation enthalpies by 0.05 eV per atom and volumes by 1.5% on average. Its competing phases and elements may have used any of our builds. Put on one zero, their energies agreed within 0.13 meV per atom in nine of ten, but about one magnetic run in fifty ended in another state."}, "notes": ["A learned potential took the relaxation's first steps, and DFT finished it. No distortion of lower symmetry was looked for, except any that an order of spins or orbitals brings, so the crystal may be unstable against one.", "The values with spin–orbit coupling rest on a further run, with no atom moved. All the others leave it out. In our tests on six compounds, our DFT code and VASP differed by 0.01 eV per atom on average in the coupling's effect on the formation energy.", "The hull is built from a list of measured and predicted phases of these elements, in the same method. Most of those were relaxed by a learned potential and then loosely by DFT, which in a few left the potential's cell as it was.", "In our tests the cohesive energies of 22 transition metals missed by 0.4 eV per atom on average, and a compound carries its elements' errors in proportion.", "The states at the Fermi level are averaged over about 0.1 eV.", "Our list of phases has no other structure of this formula, so none was compared."], "structure": {"cell": {"a": 6.486}, "sites": [["Zr", "4a", 0, 0, 0], ["Pd", "4c", 0.25, 0.25, 0.25], ["Au", "4d", 0.75, 0.75, 0.75], ["Zn", "4b", 0.5, 0.5, 0.5]], "relaxed_in": "r²SCAN", "before_relaxation": {"source": "a calculated one from the Open Quantum Materials Database", "space_group": "F-43m", "cell": {"a": 6.543}, "sites": [["Zr", "4a", 0, 0, 0], ["Pd", "4c", 0.25, 0.25, 0.25], ["Au", "4d", 0.75, 0.75, 0.75], ["Zn", "4b", 0.5, 0.5, 0.5]]}}, "values": {"formation_energy_eV_per_atom": -0.574, "energy_above_hull_meV_per_atom": 75, "cohesive_energy_eV_per_atom": 4.24, "band_gap_eV": 0.0, "states_at_fermi_level_per_eV_per_atom": 0.58, "unenhanced_sommerfeld_coefficient_mJ_per_K2_per_mol_of_atoms": 1.37, "density_g_per_cm3": 11.2, "volume_Å3_per_atom": 17.05, "magnetic_order": "none", "formation_energy_with_spin_orbit_eV_per_atom": -0.589, "band_gap_with_spin_orbit_eV": 0.0, "states_at_fermi_level_with_spin_orbit_per_eV_per_atom": 0.58, "dimensions_of_bonding": 3, "is_polar": false, "nearest_neighbours_Å": {"Pd–Zn": 2.81, "Zr–Au": 2.81}, "neighbours": {"Zr": "4 Au at 2.81 Å, 4 Pd at 2.81 Å and 6 Zn at 3.24 Å", "Pd": "4 Zn at 2.81 Å, 4 Zr at 2.81 Å and 6 Au at 3.24 Å", "Au": "4 Zr at 2.81 Å, 4 Zn at 2.81 Å and 6 Pd at 3.24 Å", "Zn": "4 Pd at 2.81 Å, 4 Au at 2.81 Å and 6 Zr at 3.24 Å"}, "lowest_mixture_of_other_formulas": [{"formula": "ZrPdAu", "space_group": "I4mm", "share_of_atoms": 0.375, "formation_energy_eV_per_atom": -0.796, "structure_is_from": "OQMD"}, {"formula": "ZrAuZn", "space_group": "P6_3/mmc", "share_of_atoms": 0.375, "formation_energy_eV_per_atom": -0.536, "structure_is_from": "Alexandria"}, {"formula": "PdZn", "space_group": "P4/mmm", "share_of_atoms": 0.25, "formation_energy_eV_per_atom": -0.596, "structure_is_from": "the Materials Project"}], "energy_above_that_mixture_meV_per_atom": 75}, "notes_on_the_results": {"notes": ["The formation energy is relative to ω-Zr (lower in r²SCAN than its usual form), fcc Pd (ferromagnetic in r²SCAN, unlike the real metal; the moments lower that metal by about 10 meV per Pd atom), fcc Au and hcp Zn.", "No lower state came from starting with parallel or opposed spins."]}, "run_times": {"relaxation_and_ground_state": ["The learned potential PET-MAD, first guess at the structure, which DFT may not use (4 atoms): 10 s on 4 vCPUs (AMD EPYC).", "Our DFT code, r²SCAN single point, 7 runs: from 4 s (4 atoms, 5×5×5 k-mesh, spin-polarised) to 13 s (8 atoms, 256 k-points, spin-polarised, light settings) on 4 vCPUs, summing to 59 s.", "Our DFT code, r²SCAN relaxation, 2 runs (4 atoms, 4 steps): 6 s (8×8×8 k-mesh) and 26 s (15×15×15 k-mesh) on 4 vCPUs.", "Our DFT code, r²SCAN single point with band energies (4 atoms, 9×9×9 k-mesh, bands at 108 k-points): 9 s on 4 vCPUs (Intel Xeon).", "Our DFT code, r²SCAN single point with density of states (4 atoms, 2,000 k-points): 11 s on 4 vCPUs (Intel Xeon).", "Our DFT code, r²SCAN+SOC single point with density of states (4 atoms, 2,000 k-points): 7 s on 16 vCPUs (AMD EPYC).", "Together these used 9.9 vCPU-minutes."]}}